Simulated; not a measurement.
{"material": "amorphous Ga₂Zr₂O₇ on 4H-SiC", "family": "amorphous insulators on GaN and silicon carbide", "design": {"channel": "4H-SiC", "host": "Zr", "guest": "Ga", "share": 0.5, "nitrogen": 0}, "what": "one cell of amorphous Ga₂Zr₂O₇", "formula": "Ga20Zr20O70", "method": "Quenched from the melt with the learned potential PET-MAD, which also gave the vibrations, and relaxed with its cell in r²SCAN (our DFT code). The gap with vibrations is from one snapshot, so its difference from the gap at rest is noisy. A gap is at Γ. It passes over one filled level for every 20 anions, and up to as many empty ones that are spread over fewer than ten atoms. The optical permittivity is from r²SCAN in VASP.", "check_against_measurements": {"summary": "Barriers for holes were compared with 18 photoemission values from three groups, mostly of simple oxides on GaN. A change of insulator within one group's values was 0.63 eV off, against 1.03 eV for predicting no change, but among the metal oxides alone it was hardly better than predicting no change. Barriers for electrons failed the same check (1.6 eV off, no better than no change), and oxynitrides, the interface's own dipole and the other properties are unchecked.", "properties": {"barrier for holes": {"bar": "missed, with an error in a change of 0.63 eV, where 0.5 was allowed and predicting no change gives 1.03", "least_change_taken_as_resolved": "0.65 eV"}}, "failed": {"barrier for electrons": "an error in a change of 1.63 eV, against a bar of 0.50 and 1.60 for predicting no change"}}, "known_limit": "Against 12 measured cases on GaN and SiC, ten of this method's conduction edges were within about 0.8 eV, as often high as low. MgO's was about 3 eV too low, and that of an oxide of Al and Ti 1.5 eV too high. So a change in the barrier for electrons between insulators was no better than predicting none.", "caveats": ["By our own rule, a cell is partly crystallised if its cations' strongest Bragg peak is over half a perfect crystal's. Glassy ones have 0.15 to 0.4 of it, and some lie between.", "The hybrid's gaps of these glasses can miss those of real films by about 2 eV either way. Silica's is 9.9 eV against a measured 8.9 (Afanas'ev and Stesmans, 2000), and MgO's barriers on GaN are 2.3 eV for holes and 0.1 for electrons, against a measured 1.2 and 2.8 (Supardan and colleagues, 2019)."], "quench_ps": 13.8, "partly_crystallised": false, "density_g_cm3": 4.835, "optical_permittivity_zz": 3.722, "gap_ev": {"r2scan": 4.041, "hse06": 5.133, "dielectric_dependent_pbe0": 6.059, "dielectric_dependent_pbe0_with_vibrations": 5.815}, "cations": {"Ga": {"anions_around": 4.6, "median_bond_angstrom": 1.886}, "Zr": {"anions_around": 6.25, "median_bond_angstrom": 2.136}}, "largest_force_left_ev_angstrom": 0.037, "structure_from_learned_potential": {"lattice_angstrom": [[11.414, 0.0, 0.0], [0.0, 11.414, 0.0], [0.0, 0.0, 11.414]], "sites_fractional": [["O", 0.3545, 0.223, 0.6945], ["Ga", 0.4416, 0.3341, 0.6079], ["O", 0.2875, 0.4662, 0.7503], ["O", 0.5388, 0.4434, 0.1245], ["Ga", 0.9058, 0.2316, 0.2642], ["O", 0.9696, 0.5263, 0.9786], ["Ga", 0.1525, 0.0806, 0.4199], ["O", 0.6319, 0.6255, 0.7496], ["O", 0.5393, 0.3556, 0.7324], ["Zr", 0.9808, 0.9997, 0.156], ["O", 0.6786, 0.7718, 0.5467], ["Zr", 0.9235, 0.2102, 0.5732], ["O", 0.5328, 0.0645, 0.5799], ["Zr", 0.2916, 0.5987, 0.6241], ["O", 0.1517, 0.59, 0.302], ["O", 0.3425, 0.4405, 0.5334], ["O", 0.2094, 0.2717, 0.0977], ["Zr", 0.7754, 0.2105, 0.9079], ["Ga", 0.3876, 0.8434, 0.2375], ["O", 0.0024, 0.3533, 0.2016], ["O", 0.0447, 0.7037, 0.1403], ["Ga", 0.5124, 0.2376, 0.8716], ["Ga", 0.2913, 0.0528, 0.8977], ["O", 0.832, 0.1605, 0.7227], ["Zr", 0.9576, 0.434, 0.8126], ["O", 0.623, 0.2588, 0.9951], ["O", 0.3841, 0.3263, 0.9172], ["O", 0.1394, 0.3519, 0.3951], ["Ga", 0.1466, 0.2688, 0.2469], ["Zr", 0.1063, 0.7736, 0.298], ["O", 0.6262, 0.9932, 0.0986], ["O", 0.9824, 0.349, 0.6611], ["Zr", 0.536, 0.7278, 0.4305], ["O", 0.043, 0.1021, 0.0452], ["O", 0.446, 0.2577, 0.4625], ["Zr", 0.7612, 0.7283, 0.7097], ["O", 0.7854, 0.0781, 0.5142], ["Zr", 0.8182, 0.7502, 0.4269], ["O", 0.8017, 0.2753, 0.1315], ["Zr", 0.8988, 0.915, 0.8712], ["O", 0.1913, 0.1719, 0.8609], ["Ga", 0.2623, 0.3121, 0.8021], ["Zr", 0.2003, 0.5609, 0.8929], ["O", 0.701, 0.4247, 0.5481], ["O", 0.61, 0.138, 0.3214], ["O", 0.1517, 0.9181, 0.4064], ["O", 0.8471, 0.7396, 0.8749], ["Zr", 0.2029, 0.8331, 0.7847], ["Zr", 0.3692, 0.3602, 0.0899], ["O", 0.4398, 0.6602, 0.5529], ["O", 0.4522, 0.8935, 0.4217], ["O", 0.8013, 0.5312, 0.1222], ["O", 0.1336, 0.3846, 0.8858], ["Ga", 0.1715, 0.8067, 0.0548], ["O", 0.2977, 0.7534, 0.3504], ["O", 0.8448, 0.0776, 0.2515], ["O", 0.3235, 0.9739, 0.7553], ["O", 0.9429, 0.8205, 0.3288], ["O", 0.2711, 0.1798, 0.3439], ["O", 0.9064, 0.743, 0.5842], ["O", 0.926, 0.8705, 0.0441], ["O", 0.1277, 0.7233, 0.9247], ["O", 0.6874, 0.4201, 0.2931], ["Ga", 0.9043, 0.4093, 0.0826], ["O", 0.4638, 0.2187, 0.1662], ["O", 0.476, 0.5893, 0.312], ["Ga", 0.0967, 0.2381, 0.978], ["Zr", 0.4445, 0.0929, 0.3847], ["Ga", 0.9899, 0.6077, 0.6212], ["O", 0.298, 0.6751, 0.7922], ["O", 0.3039, 0.7465, 0.1319], ["O", 0.6243, 0.1444, 0.802], ["O", 0.8708, 0.2907, 0.4126], ["O", 0.3978, 0.0016, 0.2204], ["O", 0.0685, 0.5752, 0.762], ["Ga", 0.6613, 0.8647, 0.1805], ["Zr", 0.6928, 0.0556, 0.6673], ["Ga", 0.3844, 0.071, 0.6464], ["Zr", 0.6294, 0.2928, 0.1805], ["O", 0.2922, 0.5239, 0.0571], ["O", 0.1326, 0.9076, 0.1794], ["O", 0.0628, 0.1259, 0.5428], ["O", 0.6951, 0.6408, 0.3628], ["O", 0.5341, 0.7735, 0.2258], ["O", 0.237, 0.7859, 0.6096], ["O", 0.7578, 0.9096, 0.7443], ["O", 0.8302, 0.0564, 0.9445], ["O", 0.7789, 0.3836, 0.8327], ["Ga", 0.0694, 0.4952, 0.4033], ["Ga", 0.7357, 0.0454, 0.3649], ["Ga", 0.3081, 0.3396, 0.4084], ["Zr", 0.8958, 0.6818, 0.046], ["O", 0.7127, 0.8867, 0.3394], ["O", 0.9417, 0.2966, 0.9486], ["O", 0.3064, 0.0372, 0.5099], ["O", 0.0448, 0.9085, 0.781], ["O", 0.124, 0.5774, 0.536], ["O", 0.7351, 0.7316, 0.1272], ["Ga", 0.7893, 0.4358, 0.4184], ["Ga", 0.2904, 0.8682, 0.482], ["O", 0.3225, 0.4094, 0.2613], ["O", 0.8508, 0.5571, 0.6998], ["Ga", 0.4873, 0.0671, 0.0988], ["Zr", 0.6404, 0.5795, 0.2041], ["Zr", 0.6806, 0.4639, 0.7115], ["Zr", 0.3164, 0.5902, 0.2352], ["O", 0.2399, 0.9139, 0.9513], ["O", 0.4338, 0.0996, 0.9505], ["O", 0.054, 0.1373, 0.2871], ["O", 0.9133, 0.5464, 0.4261]]}, "structure_after_r2scan": {"lattice_angstrom": [[11.346, 0.115, -0.172], [0.115, 11.534, 0.095], [-0.172, 0.095, 11.391]], "sites_fractional": [["O", 0.3493, 0.2281, 0.6888], ["Ga", 0.446, 0.3312, 0.6071], ["O", 0.2885, 0.4705, 0.75], ["O", 0.5461, 0.4388, 0.1261], ["Ga", 0.9122, 0.2338, 0.2762], ["O", 0.9636, 0.5263, 0.9768], ["Ga", 0.1559, 0.0838, 0.4075], ["O", 0.626, 0.6173, 0.7551], ["O", 0.5397, 0.3479, 0.7381], ["Zr", 0.9698, 0.0192, 0.126], ["O", 0.6663, 0.7703, 0.5467], ["Zr", 0.9273, 0.1886, 0.5883], ["O", 0.5239, 0.0676, 0.5885], ["Zr", 0.293, 0.6005, 0.6198], ["O", 0.1589, 0.5933, 0.3047], ["O", 0.35, 0.4438, 0.5326], ["O", 0.2095, 0.2908, 0.099], ["Zr", 0.7813, 0.2055, 0.9174], ["Ga", 0.3766, 0.8506, 0.2254], ["O", 0.9984, 0.3683, 0.2179], ["O", 0.0344, 0.7029, 0.14], ["Ga", 0.5148, 0.2323, 0.8745], ["Ga", 0.2835, 0.0515, 0.8976], ["O", 0.8489, 0.1148, 0.746], ["Zr", 0.9553, 0.431, 0.8145], ["O", 0.6284, 0.2505, 0.9999], ["O", 0.3869, 0.3236, 0.9187], ["O", 0.1494, 0.3566, 0.3966], ["Ga", 0.149, 0.2812, 0.2463], ["Zr", 0.1133, 0.7776, 0.294], ["O", 0.628, 0.998, 0.103], ["O", 0.9756, 0.3264, 0.6762], ["Zr", 0.5256, 0.7288, 0.4239], ["O", 0.0742, 0.1048, 0.0376], ["O", 0.4518, 0.2582, 0.4624], ["Zr", 0.75, 0.7226, 0.7114], ["O", 0.7814, 0.0745, 0.5225], ["Zr", 0.8096, 0.7532, 0.4319], ["O", 0.8086, 0.2733, 0.1369], ["Zr", 0.8927, 0.9276, 0.8536], ["O", 0.1943, 0.1795, 0.855], ["Ga", 0.2647, 0.3178, 0.7986], ["Zr", 0.1986, 0.5644, 0.8872], ["O", 0.6921, 0.4145, 0.551], ["O", 0.6116, 0.1394, 0.3241], ["O", 0.162, 0.9233, 0.3919], ["O", 0.8424, 0.7481, 0.8701], ["Zr", 0.1986, 0.8347, 0.7783], ["Zr", 0.3735, 0.3669, 0.0884], ["O", 0.4404, 0.6589, 0.5492], ["O", 0.456, 0.903, 0.4266], ["O", 0.796, 0.5311, 0.1131], ["O", 0.1358, 0.3888, 0.8842], ["Ga", 0.1365, 0.8176, 0.0447], ["O", 0.3143, 0.7555, 0.3516], ["O", 0.8537, 0.0785, 0.2592], ["O", 0.3141, 0.9771, 0.7541], ["O", 0.9584, 0.7821, 0.3577], ["O", 0.2773, 0.1844, 0.3384], ["O", 0.8934, 0.7347, 0.5934], ["O", 0.9557, 0.8703, 0.0154], ["O", 0.1248, 0.7229, 0.9153], ["O", 0.6996, 0.4184, 0.2962], ["Ga", 0.9053, 0.4112, 0.086], ["O", 0.467, 0.2217, 0.161], ["O", 0.4805, 0.5911, 0.3011], ["Ga", 0.1066, 0.246, 0.9752], ["Zr", 0.4438, 0.0935, 0.3855], ["Ga", 0.9802, 0.5966, 0.6123], ["O", 0.2928, 0.6764, 0.7862], ["O", 0.2743, 0.757, 0.1374], ["O", 0.6348, 0.144, 0.8082], ["O", 0.8726, 0.2777, 0.4272], ["O", 0.3948, 0.0071, 0.2172], ["O", 0.0592, 0.5667, 0.7571], ["Ga", 0.6586, 0.8652, 0.1817], ["Zr", 0.6842, 0.0507, 0.6696], ["Ga", 0.373, 0.0759, 0.6478], ["Zr", 0.6352, 0.2891, 0.1844], ["O", 0.299, 0.5321, 0.0516], ["O", 0.1069, 0.9129, 0.176], ["O", 0.0641, 0.1179, 0.5319], ["O", 0.6944, 0.6431, 0.3622], ["O", 0.5264, 0.785, 0.2219], ["O", 0.2398, 0.7914, 0.6039], ["O", 0.736, 0.9027, 0.7457], ["O", 0.8473, 0.0554, 0.9785], ["O", 0.7779, 0.3688, 0.8321], ["Ga", 0.0756, 0.4984, 0.4034], ["Ga", 0.7415, 0.0481, 0.3659], ["Ga", 0.3172, 0.3455, 0.4058], ["Zr", 0.8922, 0.6835, 0.0388], ["O", 0.7216, 0.8911, 0.3387], ["O", 0.9458, 0.2975, 0.9582], ["O", 0.3036, 0.0426, 0.5067], ["O", 0.0353, 0.9072, 0.766], ["O", 0.1259, 0.5804, 0.5373], ["O", 0.7388, 0.7364, 0.1303], ["Ga", 0.793, 0.4226, 0.4328], ["Ga", 0.2965, 0.874, 0.4807], ["O", 0.3289, 0.4162, 0.2588], ["O", 0.8416, 0.5472, 0.7014], ["Ga", 0.4865, 0.0712, 0.0989], ["Zr", 0.6473, 0.5743, 0.2052], ["Zr", 0.6766, 0.4584, 0.7141], ["Zr", 0.317, 0.5951, 0.2282], ["O", 0.2285, 0.9137, 0.9463], ["O", 0.4323, 0.0949, 0.9461], ["O", 0.0593, 0.1486, 0.2759], ["O", 0.9182, 0.528, 0.4508]]}, "run_times": ["r²SCAN and HSE06 on the channel's crystal in our DFT code (8 atoms): 8 s on 16 vCPUs (Intel Xeon).", "melt, quench and vibrations of the glass with PET-MAD, 6 runs (110 atoms): 1,661 to 1,994 s each on 4 vCPUs (AMD EPYC).", "r²SCAN relaxation of the glass in our DFT code, 6 runs (110 atoms): 145 to 671 s each on 16 vCPUs (AMD EPYC, Intel Xeon).", "levels of the glass in our DFT code, once with HSE06 and twice with dielectric-dependent PBE0, 6 runs (110 atoms): 253 to 833 s each on 16 vCPUs (AMD EPYC, Intel Xeon).", "melt and quench of the insulator on the channel with PET-MAD, 10 runs (279 atoms): 617 to 3,251 s each on 16 vCPUs (AMD EPYC, Intel Xeon).", "r²SCAN relaxation of the stack in our DFT code, 10 runs (375 atoms): 192 to 665 s each on 16 vCPUs (AMD EPYC, Intel Xeon)."]}